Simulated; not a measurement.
{"formula": "RbRa4F10", "space_group": "I4/mmm", "property": "electric field gradients and quadrupole couplings", "method": {"name": "r²SCAN", "program": "dft", "known_error": "In our tests on 74 crystals, none a known magnet or with a U, 83 quadrupole couplings lay typically 10% from the measured ones, but small ones can be far off, and in four salts with nearly degenerate d orbitals Fe's Mössbauer splittings were mostly 1.6 to 3 times too large."}, "notes": ["The gradients are for atoms at rest. Vzz is the tensor's principal value of largest size. A coupling is the size of eQVzz/h, for the isotope's tabulated quadrupole moment Q (Stone, IAEA, INDC(NDS)-0833, 2021). A site's number counts its element's sites in the structure's order.", "We haven't compared a gradient at Ra1 and Ra2 with measurement, so the known error doesn't cover it.", "The gradients are those of the magnetic state, whose order, uneven filling of the orbitals or slight distortion can give a site a gradient or an asymmetry that the structure's symmetry forbids. Where it makes a site's atoms differ, the largest is given. An NQR line leaves out the hyperfine field of that order, which would split it.", "The values leave out spin–orbit coupling.", "The remaining notes are on the crystal's structure and ground state.", "Nearly all the compounds of Ra from which the hull is built are copies of like elements' compounds, so a missing competing phase is likelier than usual.", "r²SCAN can give a metal moments that are too large, or that the real one lacks, and can choose the wrong order."], "caution": "The crystal's structure or ground state is in some doubt; see the notes after the results.", "structure": {"cell": {"a": 4.528, "c": 32.074}, "sites": [["Rb", "2a", 0, 0, 0], ["Ra", "4e", 0, 0, 0.2002], ["Ra", "4e", 0, 0, 0.4006], ["F", "4d", 0, 0.5, 0.25], ["F", "8g", 0, 0.5, 0.0553], ["F", "8g", 0, 0.5, 0.1508]], "relaxed_in": "r²SCAN", "starting_structure": "a guess, made by putting other elements into another crystal's structure, with its cell estimated from like compounds, by learned potentials and a fit to DFT's volumes"}, "values": {"sites": {"Rb": {"Vzz_1e21_V_per_m2": -1.9, "asymmetry": 0.0, "Vzz_axis": "along c", "isotope": "87Rb", "quadrupole_coupling_size_MHz": 6.12, "highest_NQR_line_MHz": 3.06}, "Ra1": {"Vzz_1e21_V_per_m2": 0.07, "asymmetry": 0.0}, "Ra2": {"Vzz_1e21_V_per_m2": -4.13, "asymmetry": 0.0}, "F1": {"Vzz_1e21_V_per_m2": -0.07, "asymmetry": 0.0}, "F2": {"Vzz_1e21_V_per_m2": 7.57, "asymmetry": 0.29}, "F3": {"Vzz_1e21_V_per_m2": 2.35, "asymmetry": 0.01}}}, "ground_state": {"method": "r²SCAN", "program": "dft", "energy_above_hull_meV_per_atom": 58, "magnetic_order": "ferromagnetic", "kind_of_order_is_decided_in_this_method": false}, "notes_on_the_results": {"notes": ["At Ra1, Ra2, F1, F2 and F3, a coarser mesh of k-points may change the gradient by up to a quarter, or by 0.04 × 10²¹ V/m² where it is small.", "The remaining notes are on the crystal's structure and ground state.", "The magnetic order is undecided, since the lowest states are too close to rank with confidence.", "The ground state's Fermi level lies less than 0.1 eV below a gap of about 6.6 eV, with 1 hole between them for every 15 atoms. The crystal's carriers and moments are those of holes in its anions' p bands. A functional without exact exchange spreads such holes too far, and so can a hybrid on the same symmetric structure. A real crystal would probably trap them, on single anions or in bonds between two, and not be a magnetic metal.", "Spin–orbit coupling takes the ground state's density of states at the Fermi level from 0.96 to 0.65 per eV per atom. So large a change may come from a sharp peak, and is then unreliable."]}, "run_times": {"this_property": ["r²SCAN single point with electric field gradients, 2 runs (15 atoms, spin-polarised): 59 s (675 k-points) and 67 s (256 k-points) on 16 vCPUs."]}}